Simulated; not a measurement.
{"formula": "Ba12PtAu5", "space_group": "C2/m", "property": "Mössbauer parameters", "of": {"nucleus": "197Au"}, "method": {"name": "r²SCAN+rVV10", "program": "dft", "known_error": "Those of linear gold(I) were 11 to 38% too small, and those of square-planar gold(III) up to 1.9 mm/s off, most of all where the measured one is near zero. These runs use the DFT code's usual PAW data, as the ground state did."}, "notes": ["The hyperfine field rests on the calculated magnetic order, leaves out its orbital and dipolar parts, which can be as large, and isn't given as a value. It has hardly been tested at this nucleus, and may be several times off.", "Spin–orbit coupling is left out, which can move the gradients at and beside Pt and Au. In our tests it moved some heavy elements' by next to nothing, and Bi's in Bi₂Se₃ by over half.", "The gradients are those of the magnetic state, whose order, uneven filling of the orbitals or slight distortion can give a site a gradient or an asymmetry that the structure's symmetry forbids.", "The line was fitted to shifts from −1.47 to +2.45 mm/s, so one outside that range may be further off.", "The remaining notes are on the crystal's structure and ground state.", "r²SCAN+rVV10 can give a metal moments that are too large, or that the real one lacks, and can choose the wrong order."], "caution": "Some of these results are doubtful; see the notes after them.", "structure": {"cell": {"a": 8.11, "b": 14.044, "c": 15.209, "beta": 100.22}, "sites": [["Ba", "4i", 0.1272, 0, 0.3818], ["Ba", "4i", 0.2818, 0, 0.8844], ["Ba", "8j", 0.1987, 0.1601, 0.1155], ["Ba", "8j", 0.1264, 0.3335, 0.3785], ["Pt", "2a", 0, 0, 0], ["Au", "2d", 0, 0.5, 0.5], ["Au", "4g", 0, 0.3333, 0], ["Au", "4h", 0, 0.168, 0.5]], "relaxed_in": "r²SCAN+rVV10", "starting_structure": "a calculated one from the Alexandria database"}, "values": {"sites": {"Au1": {"isomer_shift_mm_per_s": null, "quadrupole_splitting_mm_per_s": 0.59, "Vzz_1e21_V_per_m2": 5.5, "asymmetry": 0.21, "Vzz_axis": "at 50° to its shortest bond (to Ba)", "contact_hyperfine_field_T": null}, "Au2": {"isomer_shift_mm_per_s": null, "quadrupole_splitting_mm_per_s": -0.27, "Vzz_1e21_V_per_m2": -2.54, "asymmetry": 0.08, "Vzz_axis": "at 57° to its shortest bond (to Ba)", "contact_hyperfine_field_T": null}, "Au3": {"isomer_shift_mm_per_s": null, "quadrupole_splitting_mm_per_s": 0.58, "Vzz_1e21_V_per_m2": 5.46, "asymmetry": 0.13, "Vzz_axis": "at 55° to its shortest bond (to Ba)", "contact_hyperfine_field_T": null}}}, "ground_state": {"method": "r²SCAN+rVV10", "program": "dft", "energy_above_hull_meV_per_atom": 19, "magnetic_order": "ferromagnetic", "kind_of_order_is_decided_in_this_method": false}, "notes_on_the_results": {"notes": ["The parameters are for atoms at rest. Velocities are for the γ ray of 77.3 keV. The splitting has the sign of eQVzz, for the ground level's tabulated quadrupole moment Q of +547 mb (Stone, IAEA, INDC(NDS)-0833, 2021). A site's number counts its element's sites in the structure's order.", "At Au1 the isomer shift comes out as +8.95 mm/s.", "At Au1 the calculation gives a contact hyperfine field of −12.4 T, counted as positive along the crystal's net spin moment.", "At Au2 the isomer shift comes out as +8.75 mm/s.", "At Au2, a coarser mesh of k-points changes the quadrupole splitting by 0.02 mm/s.", "At Au2 the calculation gives a contact hyperfine field of +35.0 T, counted as positive along the crystal's net spin moment.", "At Au3 the isomer shift comes out as +8.95 mm/s.", "At Au3 the calculation gives a contact hyperfine field of −12.4 T, counted as positive along the crystal's net spin moment.", "The isomer shift is against a source in Pt, from the density at the nucleus by a straight line that is fitted to the measured shifts of 12 sites. It misses those by nearly a fifth of their range, so the shift isn't given as a value."]}, "run_times": {"this_property": ["r²SCAN+rVV10 single point with electric field gradients (18 atoms, 252 k-points, spin-polarised): 15 min on 16 vCPUs (Intel Xeon).", "r²SCAN+rVV10 single point with electric field gradients on a coarser k-mesh as a check (18 atoms, 135 k-points, spin-polarised): 4.8 min on 16 vCPUs (Intel Xeon).", "Together these used 5.2 vCPU-hours."]}}